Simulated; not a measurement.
{"formula": "BaErCuS3", "space_group": "Cmcm", "property": "orbital make-up of the electronic states", "method": {"name": "r²SCAN, with Löwdin's projections of the states", "program": "our DFT code", "known_error": "In our tests on 61 crystals, our DFT code and VASP agreed within 0.05 eV on a centre and 1 point on a share nine times in ten, but another choice of orbitals often changes a share by 10 to 60% of itself, and typically moves a centre by 0.1 eV, or by 0.3 for an early metal's d and 0.7 for a metal's p."}, "notes": ["Our DFT code projects the states on free atoms' orbitals, made orthogonal by Löwdin's method, and our own script averages over energy, so counts and shares are approximate.", "A shell's centre is the mean energy of the middle 80% of its filled states, over all its element's atoms, and its marks are the means around their 10% and 90% points. Its count includes its share of the bonds, so a formally empty shell has one too.", "Energies are from the valence-band top, and states are counted down to −12 eV, or −17 for Ba 5p, Er 5d and S 3p. A shell may have gaps between its marks, so its centre is a mean and needn't be a level. Weight in a distant band can pull a mark far out, and the centre too.", "The shares of the highest filled and the lowest empty state are means over any states that are degenerate with them. Those within 0.3 eV can differ, since a flatter band nearby can outweigh that state.", "The rest of the states lies in shells that aren't named, such as most elements' outer s, or in no orbital, as between the atoms. Most metals' empty p shells aren't projected on, so their neighbours' counts and shares take in part of that weight.", "The empty d shell of Ba is projected on for the shares, and not for the counts.", "The d shells of Ba and Er are wide enough to take in part of the neighbours' states, so their weight in the filled states can be too high.", "These states are calculated without spin–orbit coupling, which would split Ba 5p.", "The remaining notes are on the crystal's structure and ground state.", "Er is calculated as trivalent, with its 4f electrons held in the core, so their moment and levels are left out. Its PAW file is pslibrary's, regenerated with an added f projector that was set by agreement with VASP.", "r²SCAN puts Cu's and Ag's filled d levels too high, so such a compound's gap is typically 0.6 to 1.1 eV too narrow, and can close."], "caution": "The crystal's structure or ground state is in some doubt; see the notes after the results.", "structure": {"cell": {"a": 3.984, "b": 13.522, "c": 10.139}, "sites": [["Ba", "4c", 0, 0.256, 0.25], ["Er", "4a", 0, 0, 0], ["Cu", "4c", 0, 0.5322, 0.25], ["S", "4c", 0, 0.9351, 0.25], ["S", "8f", 0, 0.3696, 0.562]], "relaxed_in": "r²SCAN", "starting_structure": "a calculated one from the Materials Project"}, "values": {"filled_shells": {"Ba 5p": {"electrons_per_atom": 6.0, "centre_eV": -12.87, "lower_mark_eV": -13.8, "upper_mark_eV": -12.0}, "Er 5d": {"electrons_per_atom": 2.0, "centre_eV": null, "lower_mark_eV": null, "upper_mark_eV": -1.1}, "Cu 3d": {"electrons_per_atom": 9.7, "centre_eV": -1.81, "lower_mark_eV": -3.4, "upper_mark_eV": -0.6}, "S 3p": {"electrons_per_atom": 5.0, "centre_eV": -2.9, "lower_mark_eV": -4.5, "upper_mark_eV": -0.8}}, "shares_within_0.3_eV_of_the_valence_band_top_percent": {"S 3p": 51, "Cu 3d": 43, "Ba 5d": 2, "Er 5d": 1, "the rest": 2}, "shares_within_0.3_eV_of_the_conduction_band_bottom_percent": {"Ba 5d": 41, "Er 5d": 41, "S 3p": 6, "Cu 3d": 5, "the rest": 7}, "shares_of_the_highest_filled_state_percent": {"S 3p": 58, "Cu 3d": 40, "Ba 5d": 1, "the rest": 1}, "shares_of_the_lowest_empty_state_percent": {"Ba 5d": 41, "Er 5d": 40, "Cu 3d": 7, "S 3p": 5, "the rest": 7}}, "ground_state": {"method": "r²SCAN", "program": "our DFT code", "energy_above_hull_meV_per_atom": 0, "magnetic_order_without_4f_moments": "none"}, "notes_on_the_results": {"notes": ["Part of Er 5d lies far down, among the s bands, which pull its lower mark down to −12.6 eV, and can pull its centre too, which comes out at −4.19 eV, so neither is given as a value.", "The highest energy at which Ba 5p holds most of the states is −12.43 eV, with no empty range between that and the next filled states.", "The remaining notes are on the crystal's structure and ground state.", "Learned potentials relaxed some other structures of this formula and put them higher, and DFT didn't calculate them, so one may still be lower."]}, "run_times": {"this_property": ["Our DFT code, r²SCAN single point with density of states, 2 runs (12 atoms, 147 k-points, 1,350-point k-mesh for the density of states): 42 to 44 s each on 16 vCPUs (AMD EPYC).", "Of these, the runs added for the analysis of the shells (methods run: r²SCAN) used 11 vCPU-minutes.", "Of these, the runs added for the analysis of the band edges (methods run: r²SCAN) used 12 vCPU-minutes.", "A calculation may also rest on runs that weren't added for it."]}}